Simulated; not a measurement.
{"formula": "Ba2Pt2InSn3", "space_group": "Cm", "property": "Mössbauer parameters", "of": {"nucleus": "119Sn"}, "method": {"name": "r²SCAN", "program": "dft", "known_error": "In our tests its isomer shifts missed 27 measured ones by 0.12 mm/s on average, and its splittings were typically a quarter off, and too large for tin(II)."}, "notes": ["The parameters are for atoms at rest. Velocities are for the γ ray of 23.87 keV. The splitting has the sign of eQVzz, for the excited level's tabulated quadrupole moment Q of −132 mb (Stone, IAEA, INDC(NDS)-0833, 2021). A site's number counts its element's sites in the structure's order.", "The isomer shift is against CaSnO₃ or SnO₂, from the density at the nucleus by a straight line that is fitted to the measured shifts of 27 sites. How well it ranks similar crystals hasn't been tested.", "Spin–orbit coupling is left out, which can move the gradients at and beside Pt, In and Sn. In our tests it moved some heavy elements' by next to nothing, and Bi's in Bi₂Se₃ by over half."], "structure": {"cell": {"a": 12.71, "b": 4.45, "c": 7.767, "beta": 90.18}, "sites": [["Ba", "2a", 0, 0, 0], ["Ba", "2a", 0.1062, 0, 0.5039], ["Pt", "2a", 0.2708, 0, 1.0012], ["Pt", "2a", 0.8335, 0, 0.5089], ["In", "2a", 0.3896, 0, 0.3063], ["Sn", "2a", 0.3882, 0, 0.699], ["Sn", "2a", 0.7172, 0, 0.8083], ["Sn", "2a", 0.7207, 0, 0.2027]], "relaxed_in": "r²SCAN", "starting_structure": "a calculated one from the Open Quantum Materials Database"}, "values": {"sites": {"Sn1": {"isomer_shift_mm_per_s": 2.01, "quadrupole_splitting_mm_per_s": -0.7, "Vzz_1e21_V_per_m2": 8.29, "asymmetry": 0.27, "Vzz_axis": "at 90° to its shortest bond (to Pt)"}, "Sn2": {"isomer_shift_mm_per_s": 2.03, "quadrupole_splitting_mm_per_s": -0.59, "Vzz_1e21_V_per_m2": 6.9, "asymmetry": 0.44, "Vzz_axis": "at 34° to its shortest bond (to Pt)"}, "Sn3": {"isomer_shift_mm_per_s": 1.99, "quadrupole_splitting_mm_per_s": -0.58, "Vzz_1e21_V_per_m2": 6.38, "asymmetry": 0.74, "Vzz_axis": "at 47° to its shortest bond (to Pt)"}}, "mean_isomer_shift_mm_per_s": 2.01}, "ground_state": {"method": "r²SCAN", "program": "dft", "energy_above_hull_meV_per_atom": 9, "magnetic_order": "none"}, "notes_on_the_results": {"notes": ["By Löwdin's projections, Sn1's valence shell holds 1.41 s and 2.69 p electrons, of which the p orbital along the axis of Vzz holds 0.84 electrons, and the two across it 0.93 each on average; Sn2's valence shell holds 1.43 s and 2.68 p electrons, of which the p orbital along the axis of Vzz holds 0.84 electrons, and the two across it 0.92 each on average; Sn3's valence shell holds 1.40 s and 2.70 p electrons, of which the p orbital along the axis of Vzz holds 0.86 electrons, and the two across it 0.92 each on average. These counts move charge from anions to cations, so they compare only between sites with like neighbours, and to about 0.03 electron. In our tests an imbalance of under 0.2 electron followed the gradient poorly. In a few test crystals an s electron was worth about +3.6 mm/s of shift, and a p electron −0.4."]}, "run_times": {"this_property": ["r²SCAN single point with electric field gradients, 2 runs (8 atoms): 35 s (864 k-points) and 61 s (1,920 k-points) on 16 vCPUs (AMD EPYC).", "r²SCAN single point (8 atoms, 384 k-points): 18 s on 16 vCPUs (AMD EPYC).", "Together these used 30 vCPU-minutes."]}}